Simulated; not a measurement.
{"formula": "KCrP2Se2S5", "space_group": "C2", "property": "altermagnetism and spin splitting", "method": {"name": "r²SCAN+rVV10", "program": "dft", "known_error": "Its classing of a given order agreed with a second analysis for all 137 antiferromagnets in our tests, so it is as sure as the calculated order and structure."}, "notes": ["The remaining notes are on the crystal's structure and ground state.", "Without a U, the gap in r²SCAN+rVV10 of a compound with moments on an open d shell can be several times too narrow.", "r²SCAN+rVV10 can choose the wrong magnetic order, or give one to a crystal that really has none."], "structure": {"cell": {"a": 8.67, "b": 9.684, "c": 6.372, "beta": 100.77}, "sites": [["K", "2a", 0, 0, 0], ["Cr", "2b", 0, 0.4454, 0.5], ["P", "4c", 0.2027, 0.7879, 0.5789], ["Se", "4c", 0.1894, 0.2675, 0.7024], ["S", "2b", 0, 0.9179, 0.5], ["S", "4c", 0.1532, 0.4162, 0.2241], ["S", "4c", 0.1534, 0.6164, 0.7331]], "relaxed_in": "r²SCAN+rVV10", "starting_structure": "a calculated one from the Open Quantum Materials Database"}, "values": {"is_altermagnet": false, "largest_spin_moment_within_a_sphere_μB": 2.74}, "ground_state": {"method": "r²SCAN+rVV10", "program": "dft", "energy_above_hull_meV_per_atom": 2, "magnetic_order": "antiferromagnetic"}, "notes_on_the_results": {"notes": ["In the calculated order, spins are parallel out to 6.37 Å, and opposed in all of the Cr–Cr pairs at 6.50 Å and in all at 8.52 Å. The real crystal's pattern can be another.", "It isn't an altermagnet, since a translation takes one spin's atoms to the other's, which makes the two spins' bands the same at every k-point. None of the orders that were searched is one."]}}